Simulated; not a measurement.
{"material": "amorphous SiO₂/largely crystalline HfO₂ with an oxide layer of 75% Yb and 25% In", "family": "dipole layers between amorphous silica and largely crystalline hafnia", "design": {"dopant": "Yb", "codopant": "In", "share": 25}, "added_cations_1e14_per_cm2": {"In": 1.81, "Yb": 5.44}, "method": "Learned potentials made this structure. NEP89 quenched the two films, and PET-MAD relaxed them, and then, with every mass set to 25 u, melted the middle of the stack at 5000 K, held it at 3200 K for 4.5 ps, cooled it to 1400 K in 9 ps and then to 100 K, and relaxed it. r²SCAN in VASP at 420 eV (PAW, Γ point, dipole correction) then relaxed it for up to 12 steps, towards 0.12 eV/Å. Atoms tagged 0 stayed where the potentials put them, and those tagged 2 moved as one body. A threshold shift is the vacuum step of a blank, which is the same stack with a layer of HfO₂, less this stack's. The learned potential is poor for open 4f shells, so it melted Lu in place of Yb, and only the DFT relaxation tells the two apart. There Yb is trivalent, with its 4f electrons held in the core, so their levels are left out of the gap. Our DFT code has no PAW file of Eu, Gd or Yb with 4f in the core, so VASP calculated these cells. The undoped ones are our DFT code's.", "check_against_measurements": "This method missed its check: for six elements, differences between mean shifts were 0.32 V off, where 0.25 was allowed and predicting no change gives 0.44. That supports a large change's direction, and not its size. The other quantities are unchecked. No measured shift was compared for In. No measured shift was compared for Yb.", "limits": "There is no silicon channel, gate metal or fixed charge, and the layer was put at the interface by hand. The potentials have no explicit long-range electrostatics. PET-MAD's energies favour large dipoles more than r²SCAN's do, so it probably exaggerates differences between layers. The slab's free faces can set its gap. The melt's height is fixed by an assumed volume for each oxide, which the added thickness mostly repeats.", "note": "This is one small glass. Its step scatters from glass to glass by 0.6 to 1.2 V, depending on the layer, so only the mean of many is a prediction. A state's shares are of its weight inside VASP's PAW spheres, and another division would give other shares.", "zero_of_the_shifts": "The blank only adds HfO₂ to HfO₂, which should shift nothing, yet its vacuum step lies 0.26 ± 0.05 V from that of the stack with no layer, for an unknown cause. So the zero of these shifts is unsure by about that much, and those from the blank were mostly more negative than the measured ones. This layer's mean shift is negative from the blank and positive from the stack with no layer, so the calculation doesn't show which way it moves a threshold.", "threshold_shift_of_all_cells_V": {"mean": -0.165, "standard_error": 0.072, "cells": 125, "mean_from_the_stack_with_no_layer": 0.103}, "r2SCAN": {"vacuum_step_hafnia_less_silica_eV": -1.592, "slab_gap_eV": 4.142, "highest_filled_state_shares": {"Si": 0.0, "O": 0.95, "Hf": 0.01, "In": 0.0, "Yb": 0.03}, "lowest_empty_state_shares": {"Si": 0.0, "O": 0.34, "Hf": 0.17, "In": 0.38, "Yb": 0.1}, "threshold_shift_V": -0.26, "largest_force_left_eV_per_angstrom": 0.386, "dopants": {"In": {"effective_coordination_number": 5.0, "oxygen_bond_angstrom": 2.165, "share_of_its_oxygens_on_Si": 0.0, "share_of_its_oxygens_on_Hf": 0.91}, "Yb": {"effective_coordination_number": 4.72, "oxygen_bond_angstrom": 2.187, "share_of_its_oxygens_on_Si": 0.42, "share_of_its_oxygens_on_Hf": 0.62}}, "Si_O_Si_bridges": 44, "oxygens_on_one_Si": 8, "O_O_bonds": 0}, "structure_from_the_learned_potentials": {"cell_angstrom": [10.5, 10.5, 29.0], "elements": "Si Si Si O O O O O Si O O O O O O O O O Si O Si O O O Si O O O O O Si O Si O O Si Si O Si Si Si O O O Si O O O Si O O Si O Si Si O O O O O O O O Si O O O Si Si O Si Si Hf O O Hf Hf O Hf O O O O O O Hf O Hf O Hf Hf O O Hf Hf O O O O Hf O O Hf O O O O Hf Hf Hf O Hf O O O O O Hf O O O O O Hf O Hf Hf O Hf O O O Hf O Hf O O O O O Hf O O O In O O O O O In Yb O O Yb Yb O Yb Yb O Yb O O O", "tags": "10100011001001011011010010101011010110001111011001101101000110010101100012212221222112122222121212221112112111221111212111212122111122222121112111111111111111111111", "positions_angstrom": [[4.552, 8.15, 11.38], [5.356, 6.507, 5.862], [5.465, 1.737, 9.223], [4.18, 5.397, 5.7], [1.628, 4.806, 5.629], [1.114, 8.47, 7.796], [4.62, 2.703, 10.226], [5.001, 4.277, 12.444], [8.049, 5.33, 6.073], [6.78, 2.412, 8.526], [1.366, 2.1, 13.314], [6.089, 2.103, 6.009], [2.906, 4.525, 7.925], [2.598, 3.916, 11.689], [0.042, 10.028, 5.997], [7.907, 3.637, 11.912], [5.12, 6.952, 12.31], [6.75, 5.894, 5.268], [2.974, 5.616, 9.099], [4.96, 9.542, 12.087], [1.043, 8.726, 6.203], [5.248, 8.049, 9.895], [2.514, 9.02, 5.644], [9.442, 9.755, 8.33], [0.31, 1.982, 9.463], [4.476, 9.098, 7.548], [2.949, 8.008, 11.344], [7.927, 3.803, 6.582], [1.86, 10.074, 12.507], [8.487, 1.21, 6.778], [9.005, 3.829, 10.787], [0.921, 1.186, 10.729], [0.017, 8.71, 8.953], [10.445, 4.249, 11.586], [3.513, 2.834, 5.988], [0.926, 0.903, 12.355], [8.519, 0.109, 13.386], [0.571, 7.324, 5.543], [4.574, 1.642, 6.361], [4.758, 7.742, 8.382], [4.164, 3.949, 11.094], [9.318, 2.463, 9.915], [5.923, 0.542, 10.195], [5.616, 1.56, 12.728], [0.358, 5.767, 5.982], [1.244, 3.302, 9.452], [0.767, 9.044, 10.328], [5.62, 6.753, 7.444], [9.351, 6.058, 8.508], [1.647, 5.704, 10.031], [8.866, 4.983, 9.631], [4.083, 9.208, 5.967], [4.196, 5.212, 10.1], [1.295, 4.288, 10.72], [9.804, 0.37, 7.201], [9.635, 7.409, 9.292], [4.896, 7.964, 5.242], [0.142, 5.61, 7.603], [4.504, 1.344, 7.966], [7.469, 10.278, 12.203], [3.499, 5.699, 14.119], [0.369, 1.413, 7.905], [4.37, 0.25, 5.543], [4.881, 5.722, 13.304], [9.456, 5.36, 5.247], [0.605, 7.75, 12.699], [3.315, 7.041, 8.548], [1.505, 8.664, 11.742], [5.972, 0.293, 11.819], [8.207, 6.273, 7.394], [3.06, 4.377, 6.301], [7.349, 2.369, 6.99], [6.542, 2.37, 17.53], [9.931, 5.162, 23.702], [6.434, 7.969, 23.757], [8.091, 10.203, 19.667], [1.184, 9.12, 23.326], [9.933, 10.412, 23.703], [8.182, 3.869, 23.33], [2.862, 3.858, 18.957], [1.183, 7.65, 21.935], [1.181, 5.126, 21.744], [2.931, 5.162, 23.697], [2.866, 0.622, 16.227], [6.419, 3.575, 15.956], [2.933, 1.286, 22.227], [8.107, 1.055, 18.038], [8.185, 9.119, 23.33], [6.43, 2.719, 23.758], [6.432, 1.283, 22.232], [1.182, 3.87, 23.325], [8.18, 2.398, 21.944], [10.116, 3.815, 19.455], [2.933, 6.536, 22.227], [8.195, 4.854, 19.434], [4.691, 10.375, 21.745], [6.374, 0.388, 16.364], [2.934, 7.972, 23.753], [4.688, 5.126, 21.746], [4.683, 3.87, 23.328], [2.959, 6.179, 20.136], [4.633, 5.953, 17.757], [1.067, 10.344, 19.707], [8.183, 7.649, 21.941], [8.25, 8.915, 17.938], [2.952, 0.626, 20.182], [8.182, 5.123, 21.747], [9.989, 7.74, 18.404], [8.262, 10.126, 16.285], [2.727, 2.392, 17.308], [4.685, 7.65, 21.939], [9.93, 1.284, 22.23], [2.874, 8.274, 15.833], [9.95, 6.331, 20.03], [10.278, 8.126, 16.301], [6.407, 6.231, 19.984], [8.182, 10.374, 21.748], [6.875, 5.713, 16.056], [6.432, 5.16, 23.704], [9.864, 1.088, 20.028], [3.064, 3.774, 15.939], [1.324, 1.324, 18.397], [1.181, 10.375, 21.743], [9.947, 2.105, 18.099], [9.936, 7.972, 23.753], [4.817, 0.154, 19.586], [4.686, 9.12, 23.328], [1.18, 2.399, 21.936], [1.262, 5.059, 19.618], [8.46, 3.548, 17.646], [6.507, 1.173, 20.107], [0.972, 6.053, 17.86], [6.434, 6.534, 22.231], [4.683, 2.4, 21.938], [9.932, 6.535, 22.229], [6.433, 10.41, 23.706], [2.934, 10.412, 23.696], [6.37, 9.173, 19.854], [2.931, 2.722, 23.751], [1.271, 8.875, 18.384], [4.586, 4.994, 19.503], [9.814, 9.067, 19.932], [9.933, 2.722, 23.755], [4.636, 1.751, 18.09], [1.331, 9.663, 16.39], [6.334, 3.85, 19.043], [0.654, 3.144, 16.815], [4.453, 9.268, 18.174], [8.399, 6.127, 17.887], [8.627, 5.797, 15.197], [5.961, 7.713, 18.441], [10.057, 4.934, 16.606], [0.898, 5.557, 15.028], [9.931, 0.386, 12.706], [9.974, 7.319, 14.375], [6.82, 2.998, 13.613], [10.072, 0.437, 16.63], [4.502, 9.705, 16.16], [2.029, 3.94, 14.099], [6.178, 5.519, 14.222], [2.804, 6.199, 16.23], [6.229, 7.612, 16.349], [8.634, 9.288, 14.407], [8.06, 1.318, 14.371]]}, "structure_after_r2SCAN": {"cell_angstrom": [10.5, 10.5, 29.0], "elements": "Si Si Si O O O O O Si O O O O O O O O O Si O Si O O O Si O O O O O Si O Si O O Si Si O Si Si Si O O O Si O O O Si O O Si O Si Si O O O O O O O O Si O O O Si Si O Si Si Hf O O Hf Hf O Hf O O O O O O Hf O Hf O Hf Hf O O Hf Hf O O O O Hf O O Hf O O O O Hf Hf Hf O Hf O O O O O Hf O O O O O Hf O Hf Hf O Hf O O O Hf O Hf O O O O O Hf O O O In O O O O O In Yb O O Yb Yb O Yb Yb O Yb O O O", "tags": "10100011001001011011010010101011010110001111011001101101000110010101100012212221222112122222121212221112112111221111212111212122111122222121112111111111111111111111", "positions_angstrom": [[4.706, 8.036, 11.345], [5.356, 6.507, 5.862], [5.486, 1.677, 9.201], [4.18, 5.397, 5.7], [1.628, 4.806, 5.629], [1.114, 8.47, 7.796], [4.618, 2.604, 10.196], [5.099, 4.117, 12.312], [8.049, 5.33, 6.073], [6.78, 2.412, 8.526], [1.504, 1.916, 13.175], [6.089, 2.103, 6.009], [2.906, 4.525, 7.925], [2.634, 3.859, 11.62], [0.042, 10.028, 5.997], [7.95, 3.593, 11.859], [5.325, 6.814, 12.21], [6.75, 5.894, 5.268], [2.992, 5.613, 9.092], [5.113, 9.394, 12.114], [1.043, 8.726, 6.203], [5.358, 8.005, 9.85], [2.514, 9.02, 5.644], [9.442, 9.755, 8.33], [0.402, 1.957, 9.445], [4.476, 9.098, 7.548], [3.11, 7.895, 11.258], [7.927, 3.803, 6.582], [1.983, 9.91, 12.436], [8.487, 1.21, 6.778], [9.067, 3.783, 10.761], [1.187, 1.11, 10.573], [0.017, 8.71, 8.953], [10.478, 4.25, 11.583], [3.513, 2.834, 5.988], [1.094, 0.755, 12.177], [8.704, -0.075, 13.103], [0.571, 7.324, 5.543], [4.574, 1.642, 6.361], [4.758, 7.742, 8.382], [4.189, 3.875, 11.007], [9.419, 2.374, 9.983], [5.917, 0.443, 10.132], [5.752, 1.38, 12.706], [0.358, 5.767, 5.982], [1.234, 3.339, 9.424], [0.852, 8.988, 10.288], [5.62, 6.753, 7.444], [9.351, 6.058, 8.508], [1.679, 5.723, 10.044], [8.914, 4.928, 9.6], [4.083, 9.208, 5.967], [4.232, 5.165, 10.052], [1.316, 4.302, 10.703], [9.804, 0.37, 7.201], [9.621, 7.411, 9.297], [4.896, 7.964, 5.242], [0.142, 5.61, 7.603], [4.504, 1.344, 7.966], [7.607, 10.142, 11.957], [3.648, 5.561, 13.905], [0.369, 1.413, 7.905], [4.37, 0.25, 5.543], [5.053, 5.55, 13.153], [9.456, 5.36, 5.247], [0.783, 7.526, 12.516], [3.315, 7.041, 8.548], [1.653, 8.518, 11.63], [6.077, 0.155, 11.736], [8.207, 6.273, 7.394], [3.06, 4.377, 6.301], [7.349, 2.369, 6.99], [6.929, 2.06, 17.276], [10.33, 4.858, 23.239], [6.833, 7.665, 23.294], [8.504, 9.926, 19.237], [1.584, 8.816, 22.863], [10.332, 10.108, 23.24], [8.581, 3.565, 22.868], [3.258, 3.622, 18.541], [1.582, 7.346, 21.473], [1.58, 4.821, 21.281], [3.331, 4.858, 23.234], [3.273, 0.373, 15.857], [6.704, 3.302, 15.753], [3.332, 0.982, 21.764], [8.539, 0.765, 17.62], [8.584, 8.815, 22.868], [6.829, 2.415, 23.295], [6.831, 0.979, 21.77], [1.581, 3.566, 22.862], [8.579, 2.094, 21.481], [10.551, 3.57, 18.961], [3.333, 6.232, 21.764], [8.59, 4.558, 19.064], [5.09, 10.071, 21.282], [6.699, 0.101, 16.143], [3.333, 7.668, 23.29], [5.087, 4.822, 21.283], [5.082, 3.566, 22.865], [3.371, 5.924, 19.68], [5.153, 5.652, 17.32], [1.47, 10.082, 19.253], [8.582, 7.345, 21.478], [8.637, 8.636, 17.562], [3.336, 0.348, 19.741], [8.581, 4.818, 21.284], [10.375, 7.488, 17.997], [8.589, 9.862, 15.932], [3.136, 2.12, 16.923], [5.084, 7.346, 21.476], [10.33, 0.98, 21.767], [3.236, 8.034, 15.445], [10.356, 6.054, 19.618], [10.573, 7.842, 15.911], [6.787, 5.972, 19.586], [8.581, 10.069, 21.285], [7.097, 5.479, 15.857], [6.831, 4.856, 23.242], [10.262, 0.81, 19.583], [3.436, 3.583, 15.648], [1.717, 1.113, 17.997], [1.58, 10.071, 21.28], [10.35, 1.814, 17.636], [10.335, 7.667, 23.291], [5.196, -0.115, 19.151], [5.085, 8.816, 22.865], [1.58, 2.095, 21.473], [1.662, 4.796, 19.191], [8.801, 3.239, 17.332], [6.91, 0.913, 19.623], [1.331, 5.812, 17.462], [6.833, 6.229, 21.768], [5.082, 2.096, 21.475], [10.331, 6.23, 21.766], [6.832, 10.106, 23.243], [3.333, 10.108, 23.233], [6.765, 8.94, 19.455], [3.33, 2.418, 23.288], [1.633, 8.638, 17.914], [4.989, 4.713, 19.09], [10.229, 8.803, 19.511], [10.332, 2.417, 23.292], [4.983, 1.523, 17.757], [1.678, 9.411, 15.889], [6.718, 3.575, 18.742], [0.987, 2.87, 16.312], [4.795, 8.996, 17.785], [8.743, 5.852, 17.552], [8.828, 5.424, 14.921], [6.364, 7.491, 18.064], [10.333, 4.651, 16.281], [1.123, 5.37, 14.743], [10.063, 0.282, 12.37], [10.113, 6.984, 14.066], [6.966, 2.83, 13.53], [10.45, 0.148, 16.206], [4.88, 9.415, 15.745], [2.211, 3.71, 13.934], [6.32, 5.271, 14.082], [3.068, 5.999, 15.949], [6.631, 7.439, 15.967], [8.874, 9.065, 14.055], [8.273, 1.079, 14.172]]}, "run_times": ["melt and quench of 2 cells with the learned potential PET-MAD, 64 runs (164 atoms): 4,088 to 6,541 s each on 4 vCPUs (AMD EPYC).", "r²SCAN relaxation in VASP, 127 runs (164 atoms): 902 to 9,894 s each on 16 vCPUs (AMD EPYC, Intel Xeon).", "HSE06 single point in VASP, 4 runs (164 atoms): 1,234 to 2,274 s each on 16 vCPUs (AMD EPYC).", "r²SCAN relaxation in VASP, with no result as it passed its time limit: 24,004 s on 16 vCPUs (AMD EPYC)."]}